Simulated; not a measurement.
{"defect": "a vacancy of Ge", "place": "3.5 Å into the Ge from interface 1, Ge(001) under GeO₂", "stack": "GeO₂ on Ge(001)", "series": ["the Ge vacancy in a stack of GeO₂ on Ge(001), by its depth at interface 1, Ge(001) under GeO₂"], "model": "The clean cell has 193 atoms and is 11.4 × 11.4 Å in the plane. It repeats 18 Å of Ge and 11 Å of amorphous GeO₂, with no vacuum. In the plane the Ge has r²SCAN's lattice constant (a = 5.677 Å). The film is one small, fully bonded network of about 3.6 g/cm³, which stands in for the glass. The channel's atoms with one, two and three bonds to O number 4, 4 and 0 at interface 1, and 1, 4 and 3 at interface 2. The cell is one of 48 networks that were annealed by switching bonds under a model of springs, with six H atoms on chosen sorts of site. The learned potential PET-MAD relaxed the lowest, and r²SCAN chose among eight for a low energy, a clean gap, a small field in the channel and a usual density. The cell was aged until 47 anneals and pushes with PET-MAD proposed nothing that r²SCAN put 0.01 eV lower. r²SCAN then relaxed its atoms and its period. A real interface has many local structures, and this is only one.", "method": "Plane-wave PAW DFT in our DFT code, with waves that fade out about a cutoff of 510 eV and end at 561, the one k-point (¼, ¼, ¼) and 0.01 eV of Gaussian smearing. The meta-GGA r²SCAN and the screened hybrid HSE06 each relaxed all the atoms, at a fixed lattice. The learned potential PET-MAD, which knows no charge, relaxed 62 starts near this site and proposed 18 forms. Rough neutral single points, and then the relaxed states' orbitals, suggested which charges could be stable with the Fermi level between about -0.2 and 1.1 eV on HSE06's scale below. No charge past ±4 was tried, nor past ±2 in a cell that differs from the clean one only by an O atom or an added H. r²SCAN relaxed the likeliest forms, and some that were built by rule, with the charge +4, +3, +2, +1, 0, −1, −2, −3 or −4. In each charge that it held, it also relaxed any new form among the lowest two that another learned potential found from those forms and 32 or more distortions. That search had two rounds, whose starts and forms are counted together, repeats included. The second had more and other distortions, and handed up to twice as many forms to r²SCAN. HSE06 relaxed the lowest of them and further starts, with the charge +2, +1, 0, −1, −2, −3 or −4. Each charge's lowest state was then solved again, in every functional, with a free spin and a search for lower electronic states. A charge counts only if it stays at the defect. Its periodic images are removed by this study's own solution of Komsa and Pasquarello's model, with a Gaussian charge and a fitted dipole between layers of calculated permittivity, lined up at the far atoms. As a check, HSE06 relaxed each state again in a cell of twice the area, without that search. A layer's band edges are calculated apart, in the same functional on a k-mesh, and lined up by the potential at its inner atoms. They are the bulk material's, and lack a thin layer's confinement, though a monolayer's are those of the lone sheet. A crystal's have r²SCAN's shift from spin–orbit coupling, which nothing else has, and a glass's lie in the tails of its bands. No energy has vibrations or temperature.", "known_errors": "Against 10 measured levels of dangling bonds at Si and SiC under SiO₂, HSE06 was 0.58 eV off on average (28% of the gap). That failed our check, as it did no better between like cases than predicting no change. On Si its +1/0 levels were on average 0.31 eV too low (28%), and its 0/−1 levels 0.13 eV too high (12%). On SiC those of a C adatom over a second-layer C, which may not be the measured centre, were 2.01 eV too high (62%). Against 46 measured levels of main-group defects in bulk crystals, placed in the middle of such stacks' channels, HSE06 gave a value for 43, and was 0.13 eV off on average (7% of the gap). That missed our marks, but beat predicting no change between like cases. Against 24 measured levels of transition metals placed likewise, HSE06 was 0.18 eV off on average (13% of the gap). That passed our check. Against 9 measured levels in insulators, which are less surely assigned, HSE06 gave a value for 7, and was 0.54 eV off on average (8% of the insulator's calculated gap), mostly too low. That missed our marks, but beat predicting no change between like cases. Against 36 measured valence offsets at insulators, HSE06 was 0.73 eV off on average (36% of their size), mostly too low. That missed our marks, but beat predicting no change between like cases. HSE06's isotropic hyperfine couplings were a median of 22% from 9 measured ones. That missed our marks, but beat predicting no change between like cases. This stack's HSE06 barrier for holes from Ge into amorphous GeO₂, as a mean over its interfaces, is 0.64 eV (16%) under the median of 3 laboratories' measurements, which span 0.9 eV. A 4×4 k-mesh moved r²SCAN's formation energies of seven defects by up to 0.03 eV (about 1%) in a stack on Si that is 12 Å wide, and a Si vacancy's by 0.18 eV (about 5%) in one of 11 Å. The search for forms had one round unless the method says two, and it can miss a lower one, above all in a glass. After one round, a harder search put some charge over 0.1 eV lower in r²SCAN in 18 of 70 random defects, by 0.55 eV on average (19% of those formation energies) and up to 1.3. After two, a third round did so in 8 of 50 others, by 0.47 eV on average (23% of those formation energies) and up to 1.0. A state with fewer than two unpaired electrons had our DFT code's light search for lower electronic states, and its standard one lowered none of 180 such states. In 139 defects, VASP's r²SCAN levels on the same structures differed by 0.02 eV on average (0.8% of the first layer's HSE06 gap).", "notes": ["In r²SCAN charge 0 lies 0.65 eV lower, by its relaxation alone, once the defect has moved to a site nearby, which isn't counted here.", "In r²SCAN charge −1 lies 0.29 eV lower, by its relaxation alone, once the defect has moved to a site nearby, which isn't counted here.", "A cell of twice the area moves HSE06's energy of charge +1 by +0.24 eV, 0 by +0.32 eV, −1 by +0.30 eV and −2 by +0.31 eV, so the values aren't converged to better than that.", "At a level outside the gap of Ge, one of the two charges would in time give its carrier to those bands. It stays at the defect here, since this thin cell's gap is wider or its own atoms hold it."], "conventions": "Edges, levels and orbitals count from each functional's own valence edge of Ge, where that layer comes nearest to the defect. A formation energy has the Fermi level there, and exchanges atoms with Ge. A solid element has its r²SCAN structure, a dense k-mesh, and no spin unless it's Cr, Mn, Fe, Co or Ni. Atoms keep their numbers in the clean stack. The near atoms' places count from the defect's centre, with z across the layers. Each is at its periodic image nearest that, so a bond may cross the cell's edge. An IAO charge is an atom's charge in our DFT code's intrinsic atomic orbitals. A distortion includes any shift of whole layers against each other, which so small a cell can exaggerate.", "the_site_in_the_clean_stack_in_HSE06": {"atoms": [{"atom": "Ge74", "bonds_angstrom": ["Ge 2.477", "Ge 2.481", "Ge 2.482", "Ge 2.509"], "bond_angles_degrees": [104.0, 107.7, 110.0, 111.0, 111.7, 112.2], "iao_charge": 0.0}], "distances_between_its_neighbours_angstrom": [3.91, 4.0, 4.09, 4.11, 4.11, 4.13]}, "band_edges_eV": {"HSE06": {"Ge": {"valence": 0.0, "conduction": 0.67}, "amorphous GeO₂": {"valence": -3.54, "conduction": 1.65}}, "HISS": {"Ge": {"valence": 0.0, "conduction": 0.93}, "amorphous GeO₂": {"valence": -4.04, "conduction": 2.24}}, "TASK": {"Ge": {"valence": 0.0, "conduction": 0.73}, "amorphous GeO₂": {"valence": -3.12, "conduction": 2.11}}, "r²SCAN": {"Ge": {"valence": 0.0, "conduction": 0.26}, "amorphous GeO₂": {"valence": -2.87, "conduction": 1.07}}, "G₀W₀ from HSE06, in the bulk crystal, on HSE06's scale, with no like correction to the defect's levels": {"known_error": "G₀W₀'s edges aren't shown to be better than the hybrids'.", "Ge": {"valence": -0.51, "conduction": 0.27}}}, "lowest held charges as the Fermi level rises through the gap of Ge": {"HSE06": ["−1", "−2"], "HISS": ["−1", "−2"], "TASK": ["−1", "−2", "−3"], "r²SCAN": ["−1", "−2"]}, "charge_transition_levels": [{"charges": "+1/0", "eV": {"HSE06": -0.37, "HISS": -0.09, "TASK": -0.45, "r²SCAN": -0.49}, "against Ge": {"under the valence edge": ["HSE06", "HISS", "TASK", "r²SCAN"]}, "in_HSE06": {"both_charges_can_be_the_lowest": true, "mass_weighted_distortion_angstrom_root_u": 4.7, "from the edges of Ge, eV": {"over_valence": -0.37, "under_conduction": 1.04}, "from the edges of amorphous GeO₂, eV": {"over_valence": 3.17, "under_conduction": 2.02}, "at the fixed atoms of charge +1": {"vertical_level_eV": -0.04, "relaxation_energy_eV": 0.33}, "eV in a cell of twice the area": -0.29}}, {"charges": "0/−1", "eV": {"HSE06": -0.06, "HISS": -0.02, "TASK": -0.29, "r²SCAN": -0.25}, "against Ge": {"under the valence edge": ["HSE06", "HISS", "TASK", "r²SCAN"]}, "in_HSE06": {"both_charges_can_be_the_lowest": true, "from the edges of Ge, eV": {"over_valence": -0.06, "under_conduction": 0.73}, "from the edges of amorphous GeO₂, eV": {"over_valence": 3.48, "under_conduction": 1.71}, "at the fixed atoms of charge 0": {"vertical_level_eV": 0.19, "relaxation_energy_eV": 0.25}, "at the fixed atoms of charge −1": {"vertical_level_eV": -0.33, "relaxation_energy_eV": 0.27}, "eV in a cell of twice the area": -0.08}}, {"charges": "−1/−2", "eV": {"HSE06": 0.23, "HISS": 0.55, "TASK": 0.24, "r²SCAN": 0.06}, "against Ge": {"in the gap": ["HSE06", "HISS", "TASK", "r²SCAN"]}, "in_HSE06": {"both_charges_can_be_the_lowest": true, "from the edges of Ge, eV": {"over_valence": 0.23, "under_conduction": 0.43}, "from the edges of amorphous GeO₂, eV": {"over_valence": 3.77, "under_conduction": 1.41}, "at the fixed atoms of charge −1": {"vertical_level_eV": 0.61, "relaxation_energy_eV": 0.38}, "at the fixed atoms of charge −2": {"vertical_level_eV": 0.03, "relaxation_energy_eV": 0.2}, "eV in a cell of twice the area": 0.25}}, {"charges": "−2/−3", "eV": {"HSE06": 0.78, "HISS": 0.96, "TASK": 0.72, "r²SCAN": 0.57}, "against Ge": {"over the conduction edge": ["HSE06", "HISS", "r²SCAN"], "in the gap": ["TASK"]}, "in_HSE06": {"both_charges_can_be_the_lowest": true, "from the edges of Ge, eV": {"over_valence": 0.78, "under_conduction": -0.12}, "from the edges of amorphous GeO₂, eV": {"over_valence": 4.32, "under_conduction": 0.86}, "at the fixed atoms of charge −2": {"vertical_level_eV": 0.91, "relaxation_energy_eV": 0.12}, "at the fixed atoms of charge −3": {"vertical_level_eV": 0.68, "relaxation_energy_eV": 0.1}, "eV in a cell of twice the area": 0.6}}, {"charges": "−3/−4", "eV": {"HSE06": 1.01, "HISS": 1.3, "TASK": 1.01}, "against Ge": {"over the conduction edge": ["HSE06", "HISS", "TASK"]}, "in_HSE06": {"both_charges_can_be_the_lowest": true, "mass_weighted_distortion_angstrom_root_u": 2.7, "from the edges of Ge, eV": {"over_valence": 1.01, "under_conduction": -0.34}, "from the edges of amorphous GeO₂, eV": {"over_valence": 4.55, "under_conduction": 0.64}, "at the fixed atoms of charge −4": {"vertical_level_eV": 0.94, "relaxation_energy_eV": 0.07}, "eV in a cell of twice the area": 0.78}}], "U = E(q+1) + E(q−1) − 2E(q), in eV, by q": {"0": {"HSE06": 0.31, "HISS": 0.07, "TASK": 0.16, "r²SCAN": 0.24}, "−1": {"HSE06": 0.29, "HISS": 0.57, "TASK": 0.53, "r²SCAN": 0.3}, "−2": {"HSE06": 0.55, "HISS": 0.42, "TASK": 0.48, "r²SCAN": 0.51}, "−3": {"HSE06": 0.23, "HISS": 0.34, "TASK": 0.29}}, "charge_states": [{"charge": "+1", "formation_energy_eV": {"HSE06": 3.65, "HISS": 4.05, "r²SCAN": 3.55}, "in_HSE06": {"net_spin_moment_mu_B": 1, "atoms": [{"atom": "Ge82", "bonds_angstrom": {"Ge77": 2.523, "Ge93": 2.552, "Ge90": 2.616}, "bond_angles_degrees": [93.6, 97.5, 100.9], "iao_charge": -0.07, "iao_charge_in_the_clean_stack": -0.05}, {"atom": "Ge68", "bonds_angstrom": {"Ge61": 2.442, "Ge60": 2.45, "Ge79": 2.465}, "bond_angles_degrees": [108.3, 109.7, 114.7], "iao_charge": 0.05, "iao_charge_in_the_clean_stack": 0.01}, {"atom": "Ge65", "bonds_angstrom": {"Ge58": 2.474, "Ge73": 2.493, "Ge57": 2.583}, "bond_angles_degrees": [98.7, 101.1, 106.2], "iao_charge": 0.02, "iao_charge_in_the_clean_stack": 0.0}, {"atom": "Ge83", "bonds_angstrom": {"Ge89": 2.443, "Ge92": 2.483, "Ge75": 2.489}, "bond_angles_degrees": [94.3, 113.1, 118.1], "iao_charge": -0.08, "iao_charge_in_the_clean_stack": -0.06}], "distances_across_the_defect_angstrom": {"Ge82–Ge65": 2.94, "Ge82–Ge68": 3.64, "Ge68–Ge65": 3.77, "Ge82–Ge83": 3.85, "Ge65–Ge83": 4.14, "Ge68–Ge83": 4.36}, "largest_move_of_a_host_atom_angstrom": {"within 5 Å": 1.02, "beyond": 0.28}, "hirshfeld_spins": {"Ge83": 0.46}, "hyperfine_couplings_MHz": [{"atom": "Ge83", "isotope": "Ge-73", "isotropic": -116.8, "principal_values": [-162.7, -94.6, -93.2]}, {"atom": "Ge92", "isotope": "Ge-73", "isotropic": -32.4, "principal_values": [-37.3, -30.4, -29.4]}, {"atom": "Ge96", "isotope": "Ge-73", "isotropic": -16.4, "principal_values": [-24.2, -12.5, -12.4]}, {"atom": "Ge82", "isotope": "Ge-73", "isotropic": -13.7, "principal_values": [-14.6, -13.8, -12.7]}], "localised_orbitals": [{"eV": -0.02, "spin": "up", "filling": 0.0, "share_on_the_near_atoms": 0.55, "largest_shares": {"Ge68": 0.2, "Ge82": 0.09, "Ge90": 0.06, "Ge52": 0.03}}, {"eV": -0.01, "spin": "down", "filling": 0.0, "share_on_the_near_atoms": 0.54, "largest_shares": {"Ge68": 0.14, "Ge82": 0.1, "Ge83": 0.06, "Ge90": 0.05}}, {"eV": 0.07, "spin": "down", "filling": 0.0, "share_on_the_near_atoms": 0.65, "largest_shares": {"Ge83": 0.29, "Ge68": 0.08, "Ge92": 0.06, "Ge96": 0.05}}], "included_correction_for_periodic_images_eV": 0.01, "near_atoms_angstrom": {"Ge82": [1.0, 1.29, 0.81], "Ge65": [-1.03, 1.4, -1.31], "Ge68": [1.48, -1.4, -1.58], "Ge83": [-1.5, -1.53, 1.59], "Ge93": [2.56, -0.08, 2.29], "Ge57": [-2.61, 0.04, -2.83], "Ge73": [-2.73, 2.8, -0.15], "Ge77": [2.76, 2.79, -0.21], "Ge75": [-2.77, -2.84, -0.11], "Ge79": [2.77, -2.86, -0.07], "Ge90": [0.19, 3.12, 2.5], "Ge60": [0.03, -2.77, -3.01], "Ge58": [0.07, 2.87, -2.96], "Ge61": [2.84, 0.03, -3.02], "Ge92": [-0.13, -2.96, 3.08], "Ge89": [-3.49, -0.46, 2.52], "H98": [3.11, 1.15, 3.05]}}, "change of HSE06's formation energy in a cell of twice the area, eV": 0.24}, {"charge": "0", "formation_energy_eV": {"HSE06": 3.28, "HISS": 3.96, "r²SCAN": 3.06}, "in_HSE06": {"net_spin_moment_mu_B": 0, "atoms": [{"atom": "Ge82", "bonds_angstrom": {"Ge93": 2.569, "Ge77": 2.588, "Ge90": 2.704}, "bond_angles_degrees": [88.4, 94.0, 98.3], "iao_charge": -0.06, "iao_charge_in_the_clean_stack": -0.05}, {"atom": "Ge68", "bonds_angstrom": {"Ge61": 2.453, "Ge60": 2.479, "Ge79": 2.482}, "bond_angles_degrees": [105.1, 106.0, 112.6], "iao_charge": 0.03, "iao_charge_in_the_clean_stack": 0.01}, {"atom": "Ge65", "bonds_angstrom": {"Ge58": 2.468, "Ge73": 2.494, "Ge57": 2.568}, "bond_angles_degrees": [99.2, 102.9, 107.6], "iao_charge": 0.05, "iao_charge_in_the_clean_stack": 0.0}, {"atom": "Ge83", "bonds_angstrom": {"Ge89": 2.494, "Ge92": 2.509, "Ge75": 2.545}, "bond_angles_degrees": [86.7, 102.3, 105.8], "iao_charge": -0.21, "iao_charge_in_the_clean_stack": -0.06}], "distances_across_the_defect_angstrom": {"Ge82–Ge65": 2.89, "Ge82–Ge83": 3.33, "Ge82–Ge68": 3.35, "Ge68–Ge65": 3.69, "Ge65–Ge83": 3.87, "Ge68–Ge83": 3.98}, "largest_move_of_a_host_atom_angstrom": {"within 5 Å": 1.11, "beyond": 0.34}, "localised_orbitals": [{"eV": -0.65, "spin": "both", "filling": 1.0, "share_on_the_near_atoms": 0.45, "largest_shares": {"Ge83": 0.17, "Ge96": 0.06, "Ge92": 0.05, "Ge88": 0.05}}, {"eV": 0.2, "spin": "both", "filling": 0.0, "share_on_the_near_atoms": 0.51, "largest_shares": {"Ge68": 0.18, "Ge82": 0.08, "Ge90": 0.08, "Ge81": 0.04}}, {"eV": 0.45, "spin": "both", "filling": 0.0, "share_on_the_near_atoms": 0.62, "largest_shares": {"Ge65": 0.18, "Ge82": 0.1, "Ge93": 0.08, "Ge57": 0.05}}], "included_correction_for_periodic_images_eV": -0.01, "near_atoms_angstrom": {"Ge82": [0.93, 1.14, 0.74], "Ge65": [-1.05, 1.42, -1.35], "Ge83": [-1.27, -1.27, 1.43], "Ge68": [1.44, -1.3, -1.49], "Ge93": [2.56, -0.11, 2.27], "Ge57": [-2.62, 0.03, -2.83], "Ge75": [-2.7, -2.78, -0.04], "Ge77": [2.73, 2.75, -0.19], "Ge73": [-2.76, 2.79, -0.15], "Ge90": [0.19, 3.09, 2.46], "Ge79": [2.77, -2.85, -0.08], "Ge60": [0.06, -2.73, -2.96], "Ge61": [2.84, 0.02, -3.01], "Ge58": [0.08, 2.89, -2.97], "Ge92": [-0.24, -2.9, 3.03], "Ge89": [-3.4, -0.52, 2.49], "H98": [3.07, 1.18, 2.98]}}, "change of HSE06's formation energy in a cell of twice the area, eV": 0.32, "higher_forms_without_the_electronic_search": {"HSE06": [{"eV_higher": 0.1, "net_spin_moment_mu_B": 2}], "r²SCAN": [{"eV_higher": 0.07, "net_spin_moment_mu_B": 2}]}}, {"charge": "−1", "formation_energy_eV": {"HSE06": 3.22, "HISS": 3.94, "r²SCAN": 2.81}, "in_HSE06": {"net_spin_moment_mu_B": 1, "atoms": [{"atom": "Ge82", "bonds_angstrom": {"Ge93": 2.483, "Ge90": 2.503, "Ge77": 2.51}, "bond_angles_degrees": [95.6, 106.5, 115.6], "iao_charge": -0.07, "iao_charge_in_the_clean_stack": -0.05}, {"atom": "Ge68", "bonds_angstrom": {"Ge61": 2.471, "Ge60": 2.479, "Ge79": 2.58}, "bond_angles_degrees": [101.4, 104.3, 104.4], "iao_charge": 0.0, "iao_charge_in_the_clean_stack": 0.01}, {"atom": "Ge65", "bonds_angstrom": {"Ge58": 2.478, "Ge57": 2.479, "Ge73": 2.55}, "bond_angles_degrees": [99.4, 99.6, 105.5], "iao_charge": -0.02, "iao_charge_in_the_clean_stack": 0.0}, {"atom": "Ge83", "bonds_angstrom": {"Ge89": 2.498, "Ge92": 2.517, "Ge75": 2.58}, "bond_angles_degrees": [85.0, 102.5, 105.8], "iao_charge": -0.2, "iao_charge_in_the_clean_stack": -0.06}], "distances_across_the_defect_angstrom": {"Ge68–Ge65": 3.19, "Ge82–Ge83": 3.64, "Ge65–Ge83": 3.77, "Ge82–Ge68": 3.78, "Ge82–Ge65": 3.79, "Ge68–Ge83": 3.8}, "largest_move_of_a_host_atom_angstrom": {"within 5 Å": 0.4, "beyond": 0.15}, "hirshfeld_spins": {"Ge82": 0.46}, "hyperfine_couplings_MHz": [{"atom": "Ge82", "isotope": "Ge-73", "isotropic": -192.5, "principal_values": [-237.3, -170.6, -169.5]}, {"atom": "Ge83", "isotope": "Ge-73", "isotropic": -51.8, "principal_values": [-53.9, -51.6, -50.0]}, {"atom": "Ge90", "isotope": "Ge-73", "isotropic": -32.3, "principal_values": [-36.8, -30.5, -29.8]}, {"atom": "O170", "isotope": "O-17", "isotropic": -14.7, "principal_values": [-26.8, -8.8, -8.4]}], "localised_orbitals": [{"eV": -0.48, "spin": "up", "filling": 1.0, "share_on_the_near_atoms": 0.47, "largest_shares": {"Ge65": 0.07, "Ge68": 0.06, "Ge82": 0.06, "Ge83": 0.06}}, {"eV": -0.42, "spin": "down", "filling": 1.0, "share_on_the_near_atoms": 0.5, "largest_shares": {"Ge83": 0.16, "Ge96": 0.06, "Ge65": 0.06, "Ge89": 0.05}}, {"eV": -0.4, "spin": "up", "filling": 1.0, "share_on_the_near_atoms": 0.42, "largest_shares": {"Ge83": 0.09, "Ge82": 0.09, "Ge75": 0.03, "Ge96": 0.03}}, {"eV": -0.3, "spin": "up", "filling": 1.0, "share_on_the_near_atoms": 0.47, "largest_shares": {"Ge82": 0.1, "Ge83": 0.09, "Ge92": 0.04, "Ge75": 0.03}}, {"eV": 0.63, "spin": "down", "filling": 0.0, "share_on_the_near_atoms": 0.65, "largest_shares": {"Ge82": 0.34, "Ge90": 0.06}}, {"eV": 0.67, "spin": "up", "filling": 0.0, "share_on_the_near_atoms": 0.58, "largest_shares": {"Ge68": 0.17, "Ge65": 0.14, "Ge79": 0.07, "Ge73": 0.06}}, {"eV": 0.69, "spin": "down", "filling": 0.0, "share_on_the_near_atoms": 0.59, "largest_shares": {"Ge68": 0.15, "Ge65": 0.15, "Ge79": 0.07, "Ge73": 0.06}}], "included_correction_for_periodic_images_eV": 0.04, "near_atoms_angstrom": {"Ge65": [-1.07, 1.12, -1.55], "Ge83": [-1.22, -1.21, 1.42], "Ge68": [1.17, -1.14, -1.54], "Ge82": [1.4, 1.31, 1.32], "Ge73": [-2.62, 2.64, -0.21], "Ge79": [2.64, -2.72, -0.13], "Ge75": [-2.66, -2.73, -0.08], "Ge93": [2.97, -0.11, 2.61], "Ge77": [2.81, 2.8, -0.13], "Ge57": [-2.75, 0.01, -3.0], "Ge61": [2.77, 0.02, -3.02], "Ge60": [0.02, -2.76, -3.03], "Ge58": [0.02, 2.82, -2.98], "Ge90": [0.33, 3.18, 2.61], "Ge92": [-0.18, -2.85, 3.03], "Ge89": [-3.39, -0.53, 2.44], "H98": [3.8, 0.79, 3.52]}}, "change of HSE06's formation energy in a cell of twice the area, eV": 0.3}, {"charge": "−2", "formation_energy_eV": {"HSE06": 3.45, "HISS": 4.49, "r²SCAN": 2.87}, "in_HSE06": {"net_spin_moment_mu_B": 0, "atoms": [{"atom": "Ge82", "bonds_angstrom": {"Ge93": 2.52, "Ge90": 2.527, "Ge77": 2.539}, "bond_angles_degrees": [88.7, 97.5, 103.4], "iao_charge": -0.23, "iao_charge_in_the_clean_stack": -0.05}, {"atom": "Ge68", "bonds_angstrom": {"Ge61": 2.485, "Ge60": 2.485, "Ge79": 2.603}, "bond_angles_degrees": [100.7, 102.3, 103.3], "iao_charge": 0.01, "iao_charge_in_the_clean_stack": 0.01}, {"atom": "Ge65", "bonds_angstrom": {"Ge57": 2.486, "Ge58": 2.494, "Ge73": 2.571}, "bond_angles_degrees": [97.8, 98.9, 104.4], "iao_charge": 0.0, "iao_charge_in_the_clean_stack": 0.0}, {"atom": "Ge83", "bonds_angstrom": {"Ge89": 2.508, "Ge92": 2.527, "Ge75": 2.562}, "bond_angles_degrees": [84.9, 103.7, 105.2], "iao_charge": -0.2, "iao_charge_in_the_clean_stack": -0.06}], "distances_across_the_defect_angstrom": {"Ge68–Ge65": 3.08, "Ge82–Ge83": 3.43, "Ge82–Ge65": 3.48, "Ge82–Ge68": 3.51, "Ge65–Ge83": 3.7, "Ge68–Ge83": 3.7}, "largest_move_of_a_host_atom_angstrom": {"within 5 Å": 0.44, "beyond": 0.16}, "localised_orbitals": [{"eV": -0.25, "spin": "both", "filling": 1.0, "share_on_the_near_atoms": 0.49, "largest_shares": {"Ge83": 0.1, "Ge65": 0.06, "Ge68": 0.06, "Ge89": 0.04}}, {"eV": 0.07, "spin": "both", "filling": 1.0, "share_on_the_near_atoms": 0.58, "largest_shares": {"Ge82": 0.17, "Ge83": 0.09, "Ge90": 0.05, "Ge85": 0.04}}, {"eV": 0.91, "spin": "both", "filling": 0.0, "share_on_the_near_atoms": 0.56, "largest_shares": {"Ge68": 0.14, "Ge65": 0.13, "Ge79": 0.07, "Ge73": 0.06}}], "included_correction_for_periodic_images_eV": 0.17, "near_atoms_angstrom": {"Ge82": [1.19, 1.18, 1.14], "Ge65": [-1.05, 1.07, -1.51], "Ge68": [1.11, -1.12, -1.51], "Ge83": [-1.21, -1.25, 1.36], "Ge73": [-2.6, 2.64, -0.19], "Ge79": [2.64, -2.7, -0.12], "Ge75": [-2.67, -2.76, -0.1], "Ge93": [2.91, 0.01, 2.56], "Ge77": [2.78, 2.77, -0.06], "Ge57": [-2.75, 0.02, -2.99], "Ge61": [2.75, 0.02, -2.99], "Ge58": [0.03, 2.8, -2.95], "Ge90": [0.46, 3.12, 2.59], "Ge60": [0.02, -2.76, -3.03], "Ge92": [-0.16, -2.84, 3.01], "Ge89": [-3.38, -0.54, 2.41], "H98": [3.78, 0.8, 3.54]}}, "change of HSE06's formation energy in a cell of twice the area, eV": 0.31, "higher_forms_without_the_electronic_search": {"r²SCAN": [{"eV_higher": 0.99, "net_spin_moment_mu_B": 0, "new_bonds_angstrom": {"Ge97–H98": 1.64}, "broken_bonds_angstrom": {"Ge93–Ge97": 3.23}}]}}, {"charge": "−3", "formation_energy_eV": {"HSE06": 4.23, "HISS": 5.45, "r²SCAN": 3.44}, "in_HSE06": {"net_spin_moment_mu_B": 1, "atoms": [{"atom": "Ge82", "bonds_angstrom": {"Ge93": 2.524, "Ge90": 2.533, "Ge77": 2.549}, "bond_angles_degrees": [88.1, 97.1, 103.7], "iao_charge": -0.2, "iao_charge_in_the_clean_stack": -0.05}, {"atom": "Ge68", "bonds_angstrom": {"Ge60": 2.499, "Ge61": 2.5, "Ge79": 2.545}, "bond_angles_degrees": [99.0, 100.4, 102.0], "iao_charge": -0.05, "iao_charge_in_the_clean_stack": 0.01}, {"atom": "Ge65", "bonds_angstrom": {"Ge57": 2.489, "Ge58": 2.498, "Ge73": 2.513}, "bond_angles_degrees": [97.8, 99.1, 101.6], "iao_charge": -0.07, "iao_charge_in_the_clean_stack": 0.0}, {"atom": "Ge83", "bonds_angstrom": {"Ge89": 2.508, "Ge92": 2.531, "Ge75": 2.568}, "bond_angles_degrees": [84.7, 103.4, 105.2], "iao_charge": -0.18, "iao_charge_in_the_clean_stack": -0.06}], "distances_across_the_defect_angstrom": {"Ge68–Ge65": 3.23, "Ge82–Ge83": 3.38, "Ge82–Ge68": 3.42, "Ge82–Ge65": 3.43, "Ge68–Ge83": 3.6, "Ge65–Ge83": 3.64}, "largest_move_of_a_host_atom_angstrom": {"within 5 Å": 0.48, "beyond": 0.17}, "hirshfeld_spins": {"Ge68": 0.18, "Ge65": 0.16, "Ge79": 0.08, "Ge73": 0.07}, "hyperfine_couplings_MHz": [{"atom": "Ge68", "isotope": "Ge-73", "isotropic": -187.6, "principal_values": [-203.3, -180.6, -178.8]}, {"atom": "Ge65", "isotope": "Ge-73", "isotropic": -164.4, "principal_values": [-177.8, -158.4, -157.0]}, {"atom": "Ge79", "isotope": "Ge-73", "isotropic": -26.2, "principal_values": [-36.0, -21.6, -21.0]}, {"atom": "Ge73", "isotope": "Ge-73", "isotropic": -16.4, "principal_values": [-25.3, -12.3, -11.7]}], "localised_orbitals": [{"eV": 0.07, "spin": "down", "filling": 1.0, "share_on_the_near_atoms": 0.48, "largest_shares": {"Ge83": 0.1, "Ge65": 0.05, "Ge89": 0.05, "Ge96": 0.05}}, {"eV": 0.28, "spin": "up", "filling": 1.0, "share_on_the_near_atoms": 0.6, "largest_shares": {"Ge82": 0.19, "Ge83": 0.09, "Ge90": 0.05, "Ge85": 0.04}}, {"eV": 0.32, "spin": "down", "filling": 1.0, "share_on_the_near_atoms": 0.58, "largest_shares": {"Ge82": 0.19, "Ge90": 0.06, "Ge83": 0.06, "Ge65": 0.04}}, {"eV": 0.71, "spin": "up", "filling": 1.0, "share_on_the_near_atoms": 0.53, "largest_shares": {"Ge68": 0.13, "Ge65": 0.12, "Ge79": 0.06, "Ge73": 0.06}}, {"eV": 1.23, "spin": "down", "filling": 0.0, "share_on_the_near_atoms": 0.45, "largest_shares": {"Ge68": 0.13, "Ge65": 0.09, "Ge79": 0.05, "Ge73": 0.05}}], "included_correction_for_periodic_images_eV": 0.37, "near_atoms_angstrom": {"Ge82": [1.18, 1.16, 1.12], "Ge65": [-1.12, 1.13, -1.43], "Ge68": [1.15, -1.16, -1.39], "Ge83": [-1.19, -1.24, 1.33], "Ge73": [-2.66, 2.71, -0.24], "Ge75": [-2.67, -2.75, -0.12], "Ge93": [2.92, -0.02, 2.52], "Ge79": [2.7, -2.77, -0.16], "Ge77": [2.77, 2.76, -0.07], "Ge61": [2.73, -0.03, -2.96], "Ge90": [0.44, 3.1, 2.57], "Ge58": [-0.02, 2.8, -2.93], "Ge57": [-2.75, 0.06, -2.98], "Ge60": [0.07, -2.73, -3.0], "Ge92": [-0.15, -2.85, 2.99], "Ge89": [-3.36, -0.53, 2.38], "H98": [3.8, 0.76, 3.5]}}, "change of HSE06's formation energy in a cell of twice the area, eV": 0.13}, {"charge": "−4", "formation_energy_eV": {"HSE06": 5.24, "HISS": 6.75}, "in_HSE06": {"net_spin_moment_mu_B": 0, "atoms": [{"atom": "Ge82", "bonds_angstrom": {"Ge93": 2.528, "Ge90": 2.546, "Ge77": 2.558}, "bond_angles_degrees": [87.5, 97.0, 103.9], "iao_charge": -0.17, "iao_charge_in_the_clean_stack": -0.05}, {"atom": "Ge68", "bonds_angstrom": {"Ge79": 2.504, "Ge60": 2.524, "Ge61": 2.526}, "bond_angles_degrees": [94.3, 98.5, 100.1], "iao_charge": -0.1, "iao_charge_in_the_clean_stack": 0.01}, {"atom": "Ge65", "bonds_angstrom": {"Ge73": 2.474, "Ge57": 2.502, "Ge58": 2.513}, "bond_angles_degrees": [96.5, 97.7, 98.0], "iao_charge": -0.12, "iao_charge_in_the_clean_stack": 0.0}, {"atom": "Ge83", "bonds_angstrom": {"Ge89": 2.508, "Ge92": 2.542, "Ge75": 2.572}, "bond_angles_degrees": [84.5, 102.6, 104.7], "iao_charge": -0.16, "iao_charge_in_the_clean_stack": -0.06}], "distances_across_the_defect_angstrom": {"Ge68–Ge65": 3.26, "Ge82–Ge68": 3.27, "Ge82–Ge83": 3.33, "Ge82–Ge65": 3.35, "Ge68–Ge83": 3.46, "Ge65–Ge83": 3.53}, "largest_move_of_a_host_atom_angstrom": {"within 5 Å": 0.51, "beyond": 0.16}, "localised_orbitals": [{"eV": 0.31, "spin": "both", "filling": 1.0, "share_on_the_near_atoms": 0.48, "largest_shares": {"Ge83": 0.1, "Ge92": 0.07, "Ge68": 0.05, "Ge82": 0.03}}, {"eV": 0.5, "spin": "both", "filling": 1.0, "share_on_the_near_atoms": 0.59, "largest_shares": {"Ge82": 0.19, "Ge65": 0.06, "Ge90": 0.06, "Ge83": 0.04}}, {"eV": 0.97, "spin": "both", "filling": 1.0, "share_on_the_near_atoms": 0.53, "largest_shares": {"Ge68": 0.13, "Ge65": 0.11, "Ge79": 0.07, "Ge73": 0.06}}], "included_correction_for_periodic_images_eV": 0.59, "near_atoms_angstrom": {"Ge82": [1.18, 1.12, 1.09], "Ge68": [1.16, -1.16, -1.25], "Ge65": [-1.14, 1.15, -1.33], "Ge83": [-1.17, -1.21, 1.3], "Ge75": [-2.66, -2.74, -0.14], "Ge93": [2.93, -0.04, 2.5], "Ge73": [-2.71, 2.75, -0.29], "Ge77": [2.76, 2.76, -0.08], "Ge79": [2.74, -2.81, -0.2], "Ge61": [2.71, -0.07, -2.92], "Ge90": [0.42, 3.07, 2.54], "Ge60": [0.11, -2.7, -2.96], "Ge58": [-0.06, 2.78, -2.9], "Ge57": [-2.74, 0.11, -2.95], "Ge92": [-0.14, -2.84, 2.96], "Ge89": [-3.34, -0.51, 2.36], "H98": [3.82, 0.74, 3.47]}}, "change of HSE06's formation energy in a cell of twice the area, eV": -0.1}], "HSE06's levels beyond that range, without the electronic search, eV": {"+2/+1": -0.69}, "charges_tried_and_not_held": {"r²SCAN": {"+4": "a hole lay in the stack's own filled states, wholly or in part", "+3": "a hole lay in the stack's own filled states, wholly or in part", "+2": "a hole lay in the stack's own filled states, wholly or in part", "−4": "an electron lay in the stack's own empty states, wholly or in part"}}, "agreement_of_the_functionals": {"formation_energies_of_one_sign": "6 of 6"}, "run_times": ["r²SCAN relaxation in our DFT code (193 atoms): 119 s on 16 vCPUs (AMD EPYC).", "search of the defect's forms with the learned potential PET-MAD, 2 runs (192 atoms): 177 to 211 s each on 16 vCPUs (AMD EPYC).", "r²SCAN single point with a search for lower states in our DFT code (193 atoms): 159 s on 16 vCPUs (AMD EPYC).", "r²SCAN rough single points on the proposed forms in our DFT code, 3 runs (192 atoms): 60 to 191 s each on 16 vCPUs (AMD EPYC 9755).", "r²SCAN relaxation in our DFT code, 47 runs (192 to 193 atoms): 12 to 37 s each on one H100.", "relaxations with a learned potential, and not DFT, 12 runs (192 atoms): 6 to 15 s each on one shared H100.", "r²SCAN single point with a search for lower states in our DFT code, 10 runs (192 atoms): 15 to 41 s each on one H100.", "HSE06 relaxation in our DFT code (193 atoms): 317 s on 32 vCPUs (AMD EPYC).", "HSE06 single point with a search for lower states in our DFT code (193 atoms): 48 s on one H200.", "HSE06 relaxation in our DFT code, 14 runs (192 to 385 atoms): 23 to 130 s each on one H100.", "HSE06 single point with a search for lower states in our DFT code, 14 runs (192 atoms): 45 to 127 s each on one H100.", "HISS single point with a search for lower states in our DFT code, 6 runs (192 atoms): 61 to 105 s each on one H100.", "HISS single point with a search for lower states in our DFT code (193 atoms): 60 s on one H200.", "TASK single point with a search for lower states in our DFT code, 6 runs (192 atoms): 15 to 19 s each on one H100.", "TASK single point with a search for lower states in our DFT code (193 atoms): 150 s on 16 vCPUs (AMD EPYC).", "HSE06 relaxation in our DFT code (386 atoms): 55 s on one H200."]}